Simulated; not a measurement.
{"material": "WSSe (Se–W–S from the bottom) on WSe₂, antiparallel", "series": ["One layer on WSe₂, antiparallel, on a common lattice: the upper layer changes", "WSSe (Se–W–S from the bottom) on one layer, antiparallel, on a common lattice: the lower layer changes"], "method": "Plane-wave PAW DFT in VASP, with static nuclei and a dipole correction, for a free-standing stack. It's relaxed in r²SCAN+rVV10 at 380 eV and 12×12 k-points, and again in each of rev-vdW-DF2, optB86b-vdW and LDA, on that method's own lattice. The layers are strained to one lattice, at which their tensions cancel, so there is no moiré. HSE06-D3(BJ) gives single points on the r²SCAN+rVV10 structures, at 350 eV and 9×9 k-points. The RPA is a single point on PBEsol's orbitals at the r²SCAN+rVV10 structures, at 350 eV and 6×6 k-points in a cell 21 Å high, extrapolated from a response of up to 150 eV, without its long-wave term. Levels are generalised Kohn–Sham ones, on the mesh and the lines of symmetry, or for HSE06 on its mesh and at the main method's edges and valleys. Spin–orbit coupling is left out unless it's named, and starts with spin were tried in r²SCAN+rVV10. Each layer's type of structure is assumed, and it may never have been made in that form. The whole upper layer is shifted along the cell's long diagonal, and at each shift only its mean place in the plane is held. Each stacking keeps its symmetry, which in the hollows is threefold. Barriers and stresses are read from a Fourier series through those energies and slopes. Real bilayers switch by moving their walls, so the barrier gives no coercive field. The FFT grids are set by hand, so that compared runs share them, and VASP warns wherever one is under its accurate size.", "definitions": "In the eclipsed stacking the facing anions lie over each other, and the hollow ones are a third and two thirds of the cell's long diagonal from it. A stacking's letters are its planes' sites from the bottom, with capitals for the anions and a space between layers. Two layers are parallel if the sites run the same way from the first plane of each to its second. The binding energy is against the layers alone on the same lattice, per area of one interface, and a spacing is between the facing planes of atoms. The potential's step is the electrostatic potential in the vacuum above less that below, and so is positive where the dipole points up. An electron's vacuum level is that much higher below than above. The polarisation is the dipole per area, which is ε₀ times the step. The moved electrons are those that cross the middle of a gap as the layers are put together.", "known_errors": ["Against measurements, r²SCAN+rVV10's mean absolute error, as a share of their mean, is 16% for the steps of BN's and four dichalcogenides' parallel stacks of 2 to 6 layers (chiefly Wang et al., arXiv:2108.07659, and Cao et al., arXiv:2407.20303; 14 values, mostly too low; 18% in changes between like cases, with 13 of 16 the right way; mark met); 2.8% for a BN bilayer's steps up to 1.7 GPa (arXiv:2609.30491; 5 values, mostly too high; 13% in changes between like cases, with 10 of 10 the right way; mark met); 6% for the splittings at K between the layers of WSe₂ (2 values; 36% in changes between like cases, with 1 of 1 the right way; mark met); 7% for bilayers' shear modes (10 values, mostly too low; 29% in changes between like cases, with 4 of 4 the right way; mark met); 6% for their breathing modes (7 values, mostly too low; 48% in changes between like cases, with 5 of 5 the right way; mark met); 51% for a shear wall's width in WS₂ (Weston et al., arXiv:1911.12664, who don't define it; 1 value, too high; mark missed); 0.3% for hexagonal layers' lattice constants, against their bulk crystals' (11 values, mostly too high; 2.2% in changes between like cases, with 53 of 53 the right way; mark met); 1.6% for the distances between layers' middles, against their bulk crystals' (13 values, mostly too high; 3.4% in changes between like cases, with 67 of 67 the right way; mark met). The marks are our own, and were set beforehand.", "Barriers and binding energies weren't checked against measurements. In an early sample of these bilayers, the bridge's energy differs from the RPA's by 6% (40 cases, and 30% at worst) in r²SCAN+rVV10, and by 77% (40 cases, mostly above, and 124% at worst) in HSE06-D3(BJ). Neither the RPA nor HSE06-D3(BJ) has its own spacings, on which that energy depends steeply.", "The LDA has no long-range dispersion. Its binding energies in an early sample of bilayers differ from r²SCAN+rVV10's by 34% (144 cases, mostly below, and 50% at worst).", "In an early sample, Quantum ESPRESSO differs from VASP by 7% (47 cases, mostly below, and at worst −9.9 against +1.9 mV) in the step, and 11% (56 cases, mostly below, and 18% at worst) in the bridge's energy. Each such percentage is the sum of the differences' sizes over the sum of the values'. A later case can differ by more than the sample's worst.", "A Janus layer's own step differs between the codes through Quantum ESPRESSO's potentials, which were made for PBE. In one MoSSe layer its step is 11% under VASP's with PseudoDojo's and 5% over with SG15's, while harder potentials move VASP's by under 2%.", "Band edges and gaps weren't checked against measurements. These methods' gaps, HSE06's included, are usually under a free layer's quasiparticle gap."], "layers_from_the_bottom": [{"layer": "WSe₂", "structure": "trigonal prismatic (H)", "r²SCAN+rVV10": {"own_lattice_constant_A": 3.303, "strain_percent": -1.06, "size_of_its_own_step_V": 0.0}}, {"layer": "WSSe (Se–W–S from the bottom)", "structure": "trigonal prismatic (H)", "r²SCAN+rVV10": {"own_lattice_constant_A": 3.237, "strain_percent": 0.97, "size_of_its_own_step_V": 0.706}}], "symmetry": "The two hollow stackings aren't related by symmetry, so they can differ in energy, and their dipoles needn't be opposite.", "lattice_constant_A": {"r²SCAN+rVV10": 3.268, "rev-vdW-DF2": 3.265, "optB86b-vdW": 3.262, "LDA": 3.22}, "binding_energy_in_the_lower_hollow_meV_per_A2": {"r²SCAN+rVV10": 22.06, "LDA": 13.54}, "stackings": {"first hollow": {"sites": "AbA BaB", "spacing_A": {"r²SCAN+rVV10": 3.286, "rev-vdW-DF2": 3.188, "optB86b-vdW": 3.2, "LDA": 3.075}, "potential's_step_mV": {"r²SCAN+rVV10": -702.8, "rev-vdW-DF2": -711.6, "optB86b-vdW": -715.9, "LDA": -687.3, "HSE06-D3(BJ)": -733.1}, "upward_force_left_on_the_upper_layer_eV_per_A_per_cell": {"HSE06-D3(BJ)": -0.168}, "electrons_moved_up_1e12_per_cm2": {"r²SCAN+rVV10": [-0.08]}, "shear_mode_of_rigid_layers_per_cm": {"r²SCAN+rVV10": 15.5, "optB86b-vdW": 16.3, "LDA": 18.7}, "breathing_mode_of_rigid_layers_per_cm": {"r²SCAN+rVV10": 26.4, "rev-vdW-DF2": 27.5, "optB86b-vdW": 27.1, "LDA": 28.4}, "gap_eV": {"r²SCAN+rVV10": 1.473, "rev-vdW-DF2": 1.296, "rev-vdW-DF2 with spin–orbit coupling": 1.124, "optB86b-vdW": 1.315, "LDA": 1.261, "HSE06": 1.857}, "valence_and_conduction_edges_against_the_vacuum_above_eV": {"r²SCAN+rVV10": [-5.829, -4.356], "rev-vdW-DF2": [-5.872, -4.576], "rev-vdW-DF2 with spin–orbit coupling": [-5.773, -4.649], "optB86b-vdW": [-5.835, -4.52], "LDA": [-5.859, -4.598], "HSE06": [-6.042, -4.185]}, "their_places": {"r²SCAN+rVV10": ["Γ, with 20% and 80% on the layers from the bottom", "0.55 of the way from Γ to K, with 65% and 35% on the layers from the bottom"], "rev-vdW-DF2 with spin–orbit coupling": ["K, with 98% and 2% on the layers from the bottom", "0.55 of the way from Γ to K, with 77% and 23% on the layers from the bottom"], "HSE06": ["Γ, with 21% and 79% on the layers from the bottom", "K, with 0% and 100% on the layers from the bottom"]}}, "second hollow": {"sites": "AbA CbC", "energy_over_the_first_hollow_meV_per_cell": {"r²SCAN+rVV10": 24.51, "LDA": 39.98, "HSE06-D3(BJ)": 40.1, "RPA@PBEsol": 25.38}, "spacing_A": {"r²SCAN+rVV10": 3.408, "rev-vdW-DF2": 3.33, "optB86b-vdW": 3.344, "LDA": 3.286}, "potential's_step_mV": {"r²SCAN+rVV10": -696.7, "rev-vdW-DF2": -704.4, "optB86b-vdW": -709.2, "LDA": -679.4, "HSE06-D3(BJ)": -728.1}, "upward_force_left_on_the_upper_layer_eV_per_A_per_cell": {"HSE06-D3(BJ)": -0.149}, "electrons_moved_up_1e12_per_cm2": {"r²SCAN+rVV10": [-0.25]}, "shear_mode_of_rigid_layers_per_cm": {"r²SCAN+rVV10": 9.4, "optB86b-vdW": 9.4, "LDA": 8.2}, "breathing_mode_of_rigid_layers_per_cm": {"r²SCAN+rVV10": 23.7, "rev-vdW-DF2": 24.0, "optB86b-vdW": 23.8, "LDA": 21.8}, "gap_eV": {"r²SCAN+rVV10": 1.507, "rev-vdW-DF2": 1.386, "rev-vdW-DF2 with spin–orbit coupling": 1.161, "optB86b-vdW": 1.405, "LDA": 1.405, "HSE06": 1.884}, "valence_and_conduction_edges_against_the_vacuum_above_eV": {"r²SCAN+rVV10": [-5.855, -4.349], "rev-vdW-DF2": [-5.907, -4.521], "rev-vdW-DF2 with spin–orbit coupling": [-5.761, -4.6], "optB86b-vdW": [-5.87, -4.464], "LDA": [-5.933, -4.528], "HSE06": [-6.072, -4.188]}, "their_places": {"r²SCAN+rVV10": ["Γ, with 18% and 82% on the layers from the bottom", "K, with 0% and 100% on the layers from the bottom"], "rev-vdW-DF2 with spin–orbit coupling": ["K, with 99% and 1% on the layers from the bottom", "0.55 of the way from Γ to K, with 80% and 20% on the layers from the bottom"], "HSE06": ["Γ, with 18% and 82% on the layers from the bottom", "K, with 0% and 100% on the layers from the bottom"]}}, "bridge": {"sites": "midway between the hollows", "energy_over_the_first_hollow_meV_per_cell": {"r²SCAN+rVV10": 23.92, "LDA": 33.96, "HSE06-D3(BJ)": 43.64, "RPA@PBEsol": 25.08}, "spacing_A": {"r²SCAN+rVV10": 3.434, "LDA": 3.284}, "potential's_step_mV": {"r²SCAN+rVV10": -699.2, "LDA": -683.2, "HSE06-D3(BJ)": -730.4}, "upward_force_left_on_the_upper_layer_eV_per_A_per_cell": {"HSE06-D3(BJ)": -0.151}}, "eclipsed": {"sites": "AbA AcA", "energy_over_the_first_hollow_meV_per_cell": {"r²SCAN+rVV10": 70.14, "LDA": 72.13, "HSE06-D3(BJ)": 136.44}, "spacing_A": {"r²SCAN+rVV10": 3.852, "rev-vdW-DF2": 3.764, "optB86b-vdW": 3.77, "LDA": 3.77}, "potential's_step_mV": {"r²SCAN+rVV10": -700.7, "rev-vdW-DF2": -709.3, "optB86b-vdW": -713.8, "LDA": -686.1, "HSE06-D3(BJ)": -731.2}, "upward_force_left_on_the_upper_layer_eV_per_A_per_cell": {"HSE06-D3(BJ)": -0.127}}}, "sliding_between_the_hollows": {"change_in_the_step_from_the_first_to_the_second_mV": {"r²SCAN+rVV10": 6.1, "rev-vdW-DF2": 7.2, "optB86b-vdW": 6.8, "LDA": 8.0, "HSE06-D3(BJ)": 5.1}, "half_the_change_in_polarisation_pC_per_m": {"r²SCAN+rVV10": 0.027, "rev-vdW-DF2": 0.032, "optB86b-vdW": 0.03, "LDA": 0.035, "HSE06-D3(BJ)": 0.023}, "methods_agree_on_that_change's_sign": "yes", "methods_agree_on_the_lower_hollow": "yes", "barrier_from_the_lower_hollow_meV_per_cell": {"r²SCAN+rVV10": 27.07, "LDA": 40.98}, "barrier_from_the_lower_hollow_meV_per_A2": {"r²SCAN+rVV10": 2.927, "LDA": 4.564}, "barrier_from_the_higher_hollow_meV_per_cell": {"r²SCAN+rVV10": 2.57, "LDA": 1.0}, "largest_shear_stress_out_of_the_lower_hollow_MPa": {"r²SCAN+rVV10": 597.0, "LDA": 877.0}}, "r²SCAN+rVV10_along_the_long_diagonal": {"shift_from_the_eclipsed_stacking_A": [0.0, 0.943, 1.887, 2.359, 2.83, 3.302, 3.774, 4.717], "energy_meV_per_cell": [70.14, 45.02, 0.0, 10.68, 23.92, 26.89, 24.51, 49.74], "spacing_A": [3.852, 3.62, 3.286, 3.347, 3.434, 3.442, 3.408, 3.65], "potential's_step_mV": [-700.7, -700.7, -702.8, -701.7, -699.2, -697.4, -696.7, -699.1]}, "second_code": {"method": "rev-vdW-DF2 in Quantum ESPRESSO, with PseudoDojo's norm-conserving potentials at 90 Ry, on VASP's structures", "bridge's_energy_over_the_first_hollow_meV_per_cell": {"Quantum ESPRESSO": 22.89}, "first_hollow's_step_mV": {"VASP": -711.6, "Quantum ESPRESSO": -640.4}}, "r²SCAN+rVV10_structure_in_the_first_hollow": {"cell_A": [[2.8303, -1.6341, 0.0], [2.8303, 1.6341, 0.0], [0.0, 0.0, 24.0]], "fractional_positions": {"Se": "0.0000 0.0000 0.2946; 0.0000 0.0000 0.4347; 0.3333 0.3333 0.5716", "W": "0.3333 0.3333 0.3646; 0.0000 0.0000 0.6420", "S": "0.3333 0.3333 0.7054"}}, "run_times": ["rev-vdW-DF2 single point in Quantum ESPRESSO, 3 runs (6 atoms): 243 to 283 s each on 16 vCPUs (AMD EPYC)."]}